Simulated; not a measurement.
{"formula": "Sc2Ni3In5", "space_group": "Cmc2_1", "property": "relaxed structure and formation energy", "method": {"name": "r²SCAN", "program": "dft", "known_error": "On alloys and other crystals with few anions or none in our tests, it missed measured formation enthalpies by 0.05 eV per atom and volumes by 1.5% on average. Its competing phases and elements may have used any of our builds. Put on one zero, their energies agreed within 0.13 meV per atom in nine of ten, but about one magnetic run in fifty ended in another state."}, "notes": ["A learned potential took the relaxation's first steps, and DFT finished it. No distortion of lower symmetry was looked for, except any that an order of spins or orbitals brings, so the crystal may be unstable against one.", "The hull is built from a list of measured and predicted phases of these elements, in the same method. Most of those were relaxed by a learned potential and then loosely by DFT, which in a few left the potential's cell as it was.", "In our tests the cohesive energies of 22 transition metals missed by 0.4 eV per atom on average, and a compound carries its elements' errors in proportion.", "The states at the Fermi level are averaged over about 0.1 eV.", "A label such as Sc1 counts that element's sites, in the structure's order.", "The formation energy is relative to hcp Sc (ferromagnetic in r²SCAN, unlike the real metal; the moments lower that metal by about 40 meV per Sc atom), ferromagnetic fcc Ni and tetragonal In.", "Our list of phases has no other structure of this formula, so none was compared."], "values": {"formation_energy_eV_per_atom": -0.363, "energy_above_hull_meV_per_atom": 52, "cohesive_energy_eV_per_atom": 3.76, "band_gap_eV": 0.0, "states_at_fermi_level_per_eV_per_atom": 0.5, "unenhanced_sommerfeld_coefficient_mJ_per_K2_per_mol_of_atoms": 1.19, "density_g_per_cm3": 7.54, "volume_Å3_per_atom": 18.5, "magnetic_order": "none", "dimensions_of_bonding": 3, "is_polar": true, "nearest_neighbours_Å": {"Ni–In": 2.54, "Sc–Ni": 2.75}, "neighbours": {"Sc1": "5 Ni (1 at 2.75, 2 at 2.88 and 2 at 3.13 Å), 8 In at 3.08 to 3.34 Å and 2 Sc at 3.58 Å", "Sc2": "4 Ni (2 at 2.94 and 2 at 3.41 Å) and 10 In at 3.02 to 3.46 Å", "Ni1": "6 In at 2.61 to 2.83 Å and 3 Sc (1 at 2.75 and 2 at 2.94 Å)", "Ni2": "7 In at 2.58 to 2.64 Å and 2 Sc at 3.41 Å", "Ni3": "5 In at 2.54 to 2.69 Å and 4 Sc (2 at 2.88 and 2 at 3.13 Å)", "In1": "3 Ni (2 at 2.59 and 1 at 2.62 Å), 5 In (1 at 2.99, 2 at 3.16 and 2 at 3.25 Å) and 4 Sc (1 at 3.11, 1 at 3.15 and 2 at 3.21 Å)", "In2": "4 Ni (2 at 2.61 and 2 at 2.64 Å), 5 In (1 at 2.90, 2 at 3.08 and 2 at 3.20 Å) and 3 Sc (2 at 3.02 and 1 at 3.46 Å)", "In3": "3 Ni (1 at 2.58 and 2 at 2.59 Å), 4 In (1 at 2.90, 1 at 2.99 and 2 at 3.08 Å) and 3 Sc (2 at 3.03 and 1 at 3.38 Å)", "In4": "4 Ni (2 at 2.64 and 2 at 2.83 Å), 5 In (1 at 3.01, 2 at 3.20 and 2 at 3.25 Å) and 3 Sc (1 at 3.28 and 2 at 3.34 Å)", "In5": "4 Ni (1 at 2.54, 2 at 2.65 and 1 at 2.69 Å), 3 In (1 at 3.01 and 2 at 3.16 Å) and 5 Sc (2 at 3.08, 1 at 3.15 and 2 at 3.17 Å)"}, "lowest_mixture_of_other_formulas": [{"formula": "Sc3Ni2In4", "space_group": "P-6", "share_of_atoms": 0.591, "formation_energy_eV_per_atom": -0.542, "structure_is_from": "our own calculations"}, {"formula": "Ni2In3", "space_group": "P-3m1", "share_of_atoms": 0.391, "formation_energy_eV_per_atom": -0.223, "structure_is_from": "the Materials Project"}, {"formula": "ScNi4In", "space_group": "F-43m", "share_of_atoms": 0.019, "formation_energy_eV_per_atom": -0.4, "structure_is_from": "the Materials Project"}], "energy_above_that_mixture_meV_per_atom": 52}, "structure": {"cell": {"a": 4.269, "b": 25.625, "c": 6.765}, "sites": [["Sc", "4a", 0, 0.0229, 0], ["Sc", "4a", 0, 0.3286, 0.0746], ["Ni", "4a", 0, 0.1083, 0.7537], ["Ni", "4a", 0, 0.2753, 0.582], ["Ni", "4a", 0, 0.456, 0.7741], ["In", "4a", 0, 0.0951, 0.3696], ["In", "4a", 0, 0.2058, 0.8633], ["In", "4a", 0, 0.2098, 0.2922], ["In", "4a", 0, 0.3771, 0.5236], ["In", "4a", 0, 0.4487, 0.1705]], "relaxed_in": "r²SCAN", "before_relaxation": {"source": "a guess, made by putting other elements into a known structure and scaling its cell", "space_group": "Cmc2_1", "cell": {"a": 4.264, "b": 25.448, "c": 6.909}, "sites": [["Sc", "4a", 0, 0.0236, 0], ["Sc", "4a", 0, 0.3264, 0.0697], ["Ni", "4a", 0, 0.1096, 0.7515], ["Ni", "4a", 0, 0.2721, 0.5748], ["Ni", "4a", 0, 0.4552, 0.779], ["In", "4a", 0, 0.0958, 0.3731], ["In", "4a", 0, 0.2065, 0.8664], ["In", "4a", 0, 0.2101, 0.2783], ["In", "4a", 0, 0.375, 0.5295], ["In", "4a", 0, 0.4476, 0.171]]}}, "notes_on_the_results": {"notes": ["No lower state came from starting with parallel or opposed spins."]}, "run_times": {"relaxation_and_ground_state": ["The learned potential PET-OMat, first guess at the structure, which DFT may not use (20 atoms): 9 s on 4 vCPUs (Intel Xeon).", "r²SCAN single point, 2 runs (20 atoms): 83 s (36 k-points, spin-polarised) and 85 s (120 k-points, light settings) on 4 vCPUs (Intel Xeon).", "r²SCAN single point, 9 runs (20 atoms): from 37 s (120 k-points, spin-polarised, light settings) to 74 s (336 k-points) on 16 vCPUs (Intel Xeon), summing to 7.1 min.", "r²SCAN relaxation (20 atoms, 120 k-points, 7 steps): 77 s on 16 vCPUs (Intel Xeon).", "r²SCAN single point with band energies (20 atoms, 120 k-points, bands at 134 k-points): 70 s on 16 vCPUs (Intel Xeon).", "Together these used 2.7 vCPU-hours."]}}